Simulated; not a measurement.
{"formula": "LaSiP3", "space_group": "P2_1/c", "property": "Bader charges", "method": {"name": "r²SCAN, with Bader's analysis of the density", "program": "our DFT code", "known_error": "In our tests on over 100 crystals, our DFT code's and VASP's mean charges of an element differed by 0.01 e in the median, and by about 0.3 e at most, in perchlorates, where our DFT code's match a calculation with all the electrons."}, "notes": ["Sites are numbered by element in the order of the structure's list, and are given only where an element's atoms differ by 0.05 e or more.", "A Bader charge is not an oxidation state: in a salt it's usually smaller, and in an alloy it also counts how the atoms share the space.", "Our own script averages the atoms' charges, and gives any maximum of the density on a bond between two like atoms of a non-metal or metalloid to those atoms."], "structure": {"cell": {"a": 4.359, "b": 12.879, "c": 7.903, "beta": 93.63}, "sites": [["La", "4e", 0.1723, 0.1877, 0.0402], ["Si", "4e", 0.4724, 0.5542, 0.8199], ["P", "4e", 0.1601, 0.058, 0.4556], ["P", "4e", 0.3213, 0.71, 0.743], ["P", "4e", 0.3321, 0.526, 0.3986]], "relaxed_in": "r²SCAN", "starting_structure": "a calculated one from the Open Quantum Materials Database"}, "values": {"mean_charges_e": {"La": 1.76, "Si": 2.06, "P": -1.28}, "charges_of_unlike_sites_e": {"P1": -1.11, "P2": -1.62, "P3": -1.1}, "mean_basin_volumes_Å3": {"La": 21.9, "Si": 8.7, "P": 26.7}}, "ground_state": {"method": "r²SCAN", "program": "our DFT code", "energy_above_hull_meV_per_atom": 5, "magnetic_order": "none"}, "notes_on_the_results": {"notes": ["The remaining notes are on the crystal's structure and ground state.", "The crystal lies 5 meV per atom above another structure of this formula, one from the Materials Project in space group Pna2_1.", "At its size, the gap in r²SCAN is typically 20 to 40% too narrow, by our tests, and can be under half the real one."]}, "run_times": {"this_property": ["Our DFT code, r²SCAN single point with Bader charges (20 atoms, 108 k-points): 10 s on 16 vCPUs (AMD EPYC)."]}}